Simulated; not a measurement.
{"formula": "BiCuPdSe3", "space_group": "P2_12_12_1", "property": "point defect", "of": {"defect": "N on Se's site", "site": ["Se", "4a", 0.2331, 0.6331, 0.9142]}, "method": {"name": "r²SCAN supercell at one k-point, searched from several starting structures in PBEsol, corrected for its size, and set against HSE06's band edges", "program": "VASP 6.6.1, with our DFT code for the band edges and the permittivity, and pydefect 0.10.1 for the correction", "known_error": "Twenty-four acceptors' levels were 0.26 eV from measured ones on average, and mostly too deep; formation energies were 0.5 eV off for Schottky and Frenkel pairs, nearly all in halides, and a like calculation of neutral oxygen vacancies was 0.8 eV off."}, "notes": ["Charges from +1 to −1 were calculated, in a supercell of 48 atoms whose images lie 9.5 Å apart. There, at one mean-value k-point, away from Γ, VASP relaxed twelve defect structures with PBEsol, and then, with r²SCAN, the best at each charge that the defect held. A relaxation stops, often at its first step in the second functional, once it is predicted to gain under 4 meV more in the first or 8 meV in the second, and that gain is counted. One that runs out of steps may have up to 50 meV left. The size correction (after Kumagai and Oba) uses a static permittivity of 29 to 35 by axis, from our DFT code's perturbation theory with r²SCAN. That functional gives this crystal a direct gap of only 0.53 eV, so the permittivity is a rough one, from a coarse k-mesh that avoids the points of high symmetry. Of three sites it is on the one that is lowest at a charge of −1, by 0.07 and 0.14 eV in PBEsol. Its other charges were started only there, and on another site its levels may differ.", "This method can miss carriers that trap themselves on low-spin Co in its oxides, so it may miss one on Pd here, and a shallow level may in truth be deep.", "N₂ is taken as no richer than at 1000 K and 1 bar, and all else is at 0 K.", "Only the nearest neighbours are listed, so longer bonds may be left out.", "The remaining notes are on the crystal's structure and ground state.", "r²SCAN puts Cu's and Ag's filled d levels too high, so such a compound's gap is typically 0.6 to 1.1 eV too narrow, and can close."], "caution": "The crystal's structure or ground state is in some doubt; see the notes after the results.", "structure": {"cell": {"a": 5.125, "b": 8.054, "c": 13.437}, "sites": [["Bi", "4a", 0.0879, 0.1216, 0.1326], ["Cu", "4a", 0.0301, 0.1147, 0.4393], ["Pd", "4a", 0.0068, 0.6342, 0.7503], ["Se", "4a", 0.2284, 0.1331, 0.9124], ["Se", "4a", 0.2331, 0.6331, 0.9142], ["Se", "4a", 0.2463, 0.3822, 0.7026]], "relaxed_in": "r²SCAN", "starting_structure": "a measured one from the Crystallography Open Database"}, "values": {"host_band_gap_eV": 1.0, "stable_charges": [0, -1], "transition_levels": [{"charges": "0/-1", "above_valence_band_eV": 0.01, "below_conduction_band_eV": 0.99, "kind": "shallow acceptor"}], "formation_energy_with_fermi_level_at_valence_band_top_eV": {"+1": 4.06, "0": 3.85, "-1": 3.87}, "formation_energy_with_fermi_level_in_mid_gap_eV": 3.37, "growth_for_these_energies": {"favours_the_defect": "most", "chemical_potentials_from_elements_at_0_K_eV": {"N": -1.03, "Se": -0.5}, "in_equilibrium_with": ["N₂ gas at 1000 K and 1 bar", "solid Bi₂Se₃ from the Materials Project", "solid BiPdSe from the Materials Project", "solid PdCu₃ from the Materials Project"]}}, "ground_state": {"method": "r²SCAN", "program": "our DFT code", "energy_above_hull_meV_per_atom": 0, "magnetic_order": "none"}, "notes_on_the_results": {"notes": ["Aligned by the mean electrostatic potential, HSE06's valence-band top lies 0.43 eV below r²SCAN's, and its conduction-band bottom 0.09 eV above r²SCAN's, whose gap is 0.48 eV with the supercell's settings. These values leave out spin–orbit coupling, which narrows the ground state's gap by 0.09 eV. Unless it is said below, a deep level stays put while those edges move, so its depth changes by that edge's shift.", "The level (0/−1) is shallow: no deeper state of its hole was found by a search that began in PBEsol, and a hydrogen-like model with a calculated band mass of 0.86 free-electron masses binds it by roughly 0.012 eV. No positive state was found to be stable in the gap (though the crossing (+1/−1) lies only 0.10 eV inside the valence band).", "At a charge of −1, it has 2 Cu at 1.92 Å, 1 Pd at 2.14 Å and 1 Bi at 2.20 Å, where Se had 2 Cu at 2.39 Å, 1 Pd at 2.49 Å and 1 Bi at 2.81 Å.", "At a charge of +1 it or the atoms near it can rearrange, but the best such structure that was found misses being stable by 0.20 eV where it comes nearest: it has 1 Se at 1.84 Å, 1 Pd at 2.14 Å and 1 Bi at 2.20 Å, where Se had 2 Cu at 2.39 Å, 1 Pd at 2.49 Å and 1 Bi at 2.81 Å (of which 2 Cu are now 4.27 to 4.82 Å away), and lies 1.9 Å off the site, and 2 Cu atoms have moved 0.7 to 0.8 Å away from the defect's site.", "The remaining notes are on the crystal's structure and ground state.", "The ground state's band edges weren't searched for again with spin–orbit coupling, so its gap with that may be too wide."]}, "run_times": {"this_property": ["Our DFT code, HSE06 single point with band energies (24 atoms, 30 k-points, bands at 9 k-points): 12 min on 32 vCPUs (AMD EPYC).", "Our DFT code, r²SCAN single point with band energies (24 atoms, 54 k-points, bands at 4 k-points): 23 s on 16 vCPUs (AMD EPYC).", "Our DFT code, r²SCAN DFPT permittivity and Born charges with their ground state (24 atoms, 30 k-points): 36 min on 16 vCPUs (AMD EPYC).", "Our DFT code, r²SCAN DFPT Γ-point phonons with their ground state (24 atoms, 30 k-points): 6.2 h on 16 vCPUs (AMD EPYC).", "pydefect, finite-size charge corrections, 11 runs: 2 to 3 s each on 4 vCPUs (AMD EPYC), summing to 29 s.", "Its runs, timed or not, include those on the perfect crystal, and any on an element, but not those behind its hull of competing phases."]}}